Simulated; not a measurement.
{"formula": "SrAl2S4", "space_group": "Fddd", "property": "band gap", "method": {"name": "HSE06, without phonons or spin–orbit coupling, but for the values that name the coupling", "program": "dft"}, "notes": ["Coordinates of k are in the reciprocal axes of the conventional cell."], "structure": {"origin_choice": 2, "cell": {"a": 12.174, "b": 20.55, "c": 21.04}, "sites": [["Sr", "8a", 0.125, 0.125, 0.125], ["Sr", "8b", 0.125, 0.125, 0.625], ["Sr", "16g", 0.125, 0.125, 0.3736], ["Al", "32h", 0.084, 0.303, 0.2499], ["Al", "32h", 0.1219, 0.2627, 0.7504], ["S", "32h", 0.0007, 0, 0.9189], ["S", "32h", 0.0009, 0.2503, 0.6693], ["S", "32h", 0.0097, 0.3459, 0.4992], ["S", "32h", 0.014, 0.0747, 0.7507]], "relaxed_in": "r²SCAN", "starting_structure": "a calculated one from the Materials Project"}, "values": {"band_gap_eV": 4.81, "gap_type": "indirect", "valence_top_at": "zone-boundary point k = (0, 1, 0)", "conduction_bottom_at": "Γ", "least_direct_gap_eV": 4.85, "least_direct_gap_at": "Γ", "band_gap_with_spin_orbit_eV": 4.81}, "ground_state": {"method": "r²SCAN", "program": "dft", "energy_above_hull_meV_per_atom": 0, "band_gap_eV": 4.16, "magnetic_order": "none"}, "notes_on_the_results": {"notes": ["Spin–orbit coupling doesn't change the gap in r²SCAN on this structure, and so is taken not to change HSE06's."], "on_the_method": {"known_error": "In our tests on crystals other than halides to which it gave 4 to 6 eV, HSE06 missed 14 measured band gaps by 0.4 eV on average, nearly always too narrow, and 28 edges of absorption by as much, either way."}}, "run_times": {"this_property": ["HSE06 single point with band energies (56 atoms, 4 k-points, bands at 3 k-points): 42 s on 32 vCPUs (AMD EPYC).", "r²SCAN+SOC single point with band energies (56 atoms, 2×2×2 k-mesh, with a search for the band edges over many further k-points): 91 s on 16 vCPUs (AMD EPYC).", "Together these used 47 vCPU-minutes.", "Of these, the runs added for a study of the band edges with spin–orbit coupling (methods run: r²SCAN+SOC) used 24 vCPU-minutes.", "A calculation may also rest on runs that weren't added for it."]}}